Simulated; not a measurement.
{"formula": "Fe2MnGe", "space_group": "Fm-3m", "property": "plasma frequency and Fermi velocity", "method": {"name": "r²SCAN", "program": "The DFT code and BoltzTraP2 26.3.1", "known_error": "In our tests on 28 metals, its plasma frequencies missed the measured ones by 13% in the median and were mostly too high, most of all in the magnets Fe and FeSn, at 1.7 and 2.6 times the measured."}, "notes": ["BoltzTraP2 interpolated the bands from 486 irreducible k-points. The sums over the Fermi surface are at 300 K, without spin–orbit coupling, averaged over magnetic domains. The plasma frequency is Drude's, unscreened. All electrons are taken to have one mean free path λ, which isn't calculated. Correlations that make electrons heavier are left out.", "These are the figures of the magnetic order that is given, and can change much with that order.", "The remaining notes are on the crystal's structure and ground state.", "r²SCAN puts the magnetic metals Cr, Fe and Co too low in energy beside many of their compounds, so one that has been made can seem unstable, most of all where that element is among its competing phases.", "r²SCAN can give a metal moments that are too large, or that the real one lacks, and can choose the wrong order."], "caution": "The crystal's structure or ground state is in some doubt; see the notes after the results.", "structure": {"cell": {"a": 5.791}, "sites": [["Fe", "8c", 0.25, 0.25, 0.25], ["Mn", "4a", 0, 0, 0], ["Ge", "4b", 0.5, 0.5, 0.5]], "relaxed_in": "r²SCAN", "starting_structure": "a calculated one from the Open Quantum Materials Database"}, "values": {"plasma_frequency_eV": 2.82, "rms_fermi_velocity_1e5_m_per_s": 2.5, "resistivity_times_mean_free_path_1e-16_ohm_m2": 19.1}, "ground_state": {"method": "r²SCAN", "program": "dft", "energy_above_hull_meV_per_atom": 132, "magnetic_order": "antiferromagnetic"}, "notes_on_the_results": {"notes": ["The remaining notes are on the crystal's structure and ground state.", "In its magnetic order, a distortion strains the crystal by up to 0.2% and shifts atoms by up to 0.04 Å, which is averaged out in the structure that is given."]}, "run_times": {"this_property": ["r²SCAN single point with band energies, 5 runs (8 atoms, 864 k-points, spin-polarised): from 11 s (bands at 84 k-points) to 26 s (bands at 486 k-points) on 16 vCPUs (AMD EPYC), summing to 99 s.", "BoltzTraP2, band interpolation and Boltzmann transport, 3 runs (8 atoms, 10 bands): from 5 s (84 irreducible k-points) to 6 s (486 irreducible k-points) on 4 vCPUs (Intel Xeon), summing to 16 s.", "Together these used 27 vCPU-minutes."]}}